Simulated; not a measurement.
{"formula": "Y2CoAl3", "space_group": "R-3m", "property": "altermagnetism and spin splitting", "method": {"name": "r²SCAN", "program": "dft", "known_error": "Its classing of a given order agreed with a second analysis for all 137 antiferromagnets in our tests, so it is as sure as the calculated order and structure."}, "notes": ["The remaining notes are on the crystal's structure and ground state.", "r²SCAN puts the magnetic metals Cr, Fe and Co too low in energy beside many of their compounds, so one that has been made can seem unstable, most of all where that element is among its competing phases.", "r²SCAN can give a metal moments that are too large, or that the real one lacks, and can choose the wrong order."], "caution": "The crystal's structure or ground state is in some doubt; see the notes after the results.", "values": {"is_altermagnet": false, "largest_spin_moment_within_a_sphere_μB": 1.53}, "structure": {"cell": {"a": 5.476, "c": 13.165}, "sites": [["Y", "6c", 0, 0, 0.3747], ["Co", "3a", 0, 0, 0], ["Al", "9d", 0.5, 0, 0.5]], "relaxed_in": "r²SCAN", "starting_structure": "a calculated one from the Alexandria database"}, "ground_state": {"method": "r²SCAN", "program": "dft", "energy_above_hull_meV_per_atom": 32, "magnetic_order": "antiferromagnetic"}, "notes_on_the_results": {"notes": ["In the calculated order, spins are opposed in 1/3 of the Co–Co pairs at 5.41 Å and in 2/3 at 5.48 Å. The real crystal's pattern can be another.", "It isn't an altermagnet, since a translation takes one spin's atoms to the other's, which makes the two spins' bands the same at every k-point. None of the orders that were searched is one.", "The remaining notes are on the crystal's structure and ground state.", "Another structure of this formula, one built by analogy with a form of Er₂CoAl₃, in space group P6_3/mmc, lies 19 meV per atom below the crystal."]}}